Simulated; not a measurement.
{"formula": "Mg3Ga4Al", "space_group": "Pmma", "property": "orbital make-up of the electronic states", "method": {"name": "r²SCAN, with Löwdin's projections of the states", "program": "our DFT code", "known_error": "In our tests on 61 crystals, our DFT code and VASP agreed within 0.05 eV on a centre and 1 point on a share nine times in ten, but another choice of orbitals often changes a share by 10 to 60% of itself, and typically moves a centre by 0.1 eV, or by 0.3 for an early metal's d and 0.7 for a metal's p."}, "notes": ["Our DFT code projects the states on free atoms' orbitals, made orthogonal by Löwdin's method, and our own script averages over energy, so counts and shares are approximate.", "A shell's centre is the mean energy of the middle 80% of its filled states, over all its element's atoms, and its marks are the means around their 10% and 90% points. Its count includes its share of the bonds, so a formally empty shell has one too.", "Energies are from the Fermi level, and states are counted down to −17 eV. A shell may have gaps between its marks, so its centre is a mean and needn't be a level. Weight in a distant band can pull a mark far out, and the centre too.", "Densities of states are of both spins, and are converged to about 5%, except beside narrow peaks and in dips. Those at the Fermi level are averaged over about 0.1 eV, so beside a steep edge they take in its tail.", "The rest of the states lies in shells that aren't named, such as most elements' outer s, or in no orbital, as between the atoms. Most metals' empty p shells aren't projected on, so their neighbours' counts and shares take in part of that weight."], "structure": {"cell": {"a": 9.64, "b": 6.02, "c": 4.979}, "sites": [["Mg", "2a", 0, 0, 0], ["Mg", "2e", 0.25, 0, 0.3867], ["Mg", "2f", 0.25, 0.5, 0.361], ["Ga", "4h", 0, 0.261, 0.5], ["Ga", "4k", 0.25, 0.262, 0.8688], ["Al", "2b", 0, 0.5, 0]], "relaxed_in": "r²SCAN", "starting_structure": "a calculated one from the Alexandria database"}, "values": {"filled_shells": {"Ga 4s": {"electrons_per_atom": 1.4, "centre_eV": -5.88, "lower_mark_eV": -9.5, "upper_mark_eV": -1.4}, "Ga 4p": {"electrons_per_atom": 2.5, "centre_eV": -3.45, "lower_mark_eV": -7.8, "upper_mark_eV": -0.7}, "Al 3p": {"electrons_per_atom": 2.1, "centre_eV": -4.67, "lower_mark_eV": -8.8, "upper_mark_eV": -1.1}}, "states_at_the_fermi_level_per_eV_per_atom": 0.37, "mean_states_per_eV_per_atom_in_ranges_from_the_fermi_level": {"−1.5 to 0 eV": 0.34, "−0.3 to 0 eV": 0.36, "0 to 0.3 eV": 0.36, "0 to 1.5 eV": 0.35}, "shares_at_the_fermi_level_percent": {"Ga 4p": 53, "Ga 4s": 15, "Al 3p": 7, "the rest": 25}, "states_at_the_fermi_level_per_eV_per_atom_of_its_element": {"Ga 4s": 0.11, "Ga 4p": 0.4, "Al 3p": 0.2}}, "ground_state": {"method": "r²SCAN", "program": "our DFT code", "energy_above_hull_meV_per_atom": 86, "magnetic_order": "none"}, "notes_on_the_results": {"notes": ["Within 1.5 eV of the Fermi level the density of states, per eV and atom and averaged over about 0.1 eV, is highest (0.37) at +0.05 eV. Within 1.5 eV of the Fermi level it is lowest (0.31) at −0.55 eV."]}, "run_times": {"this_property": ["Our DFT code, r²SCAN single point with density of states (16 atoms, 168 k-points, 1,001-point k-mesh for the density of states): 40 s on 16 vCPUs (AMD EPYC)."]}}